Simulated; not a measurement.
{"formula": "NaFeCl4", "space_group": "P2_12_12_1", "property": "band gap and magnetic moments under pressure", "method": {"name": "r²SCAN+U+rVV10 (U = 2.5 eV on Fe), from cells of slightly less and more volume with the shape and atoms relaxed, at 0 K", "program": "dft", "known_error": "In our tests of r²SCAN on nine mostly stiff crystals without moments, the gap's dE/d ln V was on average 1.0 eV from the measured one and its dE/dP 7 meV per GPa, though a soft crystal's error per GPa can be many times that, and those tests say nothing of a magnet's slopes."}, "notes": ["The remaining notes are on the crystal's structure and ground state.", "In our tests on five chlorides and bromides, the gap in r²SCAN with a U was up to 1.5 eV too narrow.", "r²SCAN+U+rVV10 can choose the wrong magnetic order, or give one to a crystal that really has none."], "caution": "Some of these results are doubtful; see the notes after them.", "structure": {"cell": {"a": 6.182, "b": 9.68, "c": 10.032}, "sites": [["Na", "4a", 0.0566, 0.0398, 0.1346], ["Fe", "4a", 0.0304, 0.7389, 0.7878], ["Cl", "4a", 0.14, 0.5586, 0.9034], ["Cl", "4a", 0.1695, 0.7327, 0.5849], ["Cl", "4a", 0.1732, 0.9277, 0.8786], ["Cl", "4a", 0.1715, 0.7572, 0.2137]], "relaxed_in": "r²SCAN+U+rVV10 (U = 2.5 eV on Fe)", "starting_structure": "a measured one from the Crystallography Open Database"}, "values": {"gap_slope_with_pressure_meV_per_GPa": -48.1, "gap_slope_with_log_volume_eV": 0.78, "least_direct_gap_slope_with_log_volume_eV": null, "log_moment_slope_with_log_volume": 0.03, "hydrostatic_bulk_modulus_GPa": 16.3}, "ground_state": {"method": "r²SCAN+U+rVV10", "program": "dft", "energy_above_hull_meV_per_atom": 12, "band_gap_eV": 2.76, "magnetic_order": "antiferromagnetic"}, "notes_on_the_results": {"notes": ["With 2% less and more volume (steps of 0.02 in ln V), and the shape and atoms relaxed, in the same magnetic order, the pressure changes by +0.35 and −0.30 GPa, which is a bulk modulus of 16.3 GPa. Each 1% of volume changes a by 0.26%, b by 0.34% and c by 0.40%.", "The r²SCAN+U+rVV10 gap changes by −17 meV when squeezed and by +14 meV when stretched, so dE/d ln V is 0.78 eV and dE/dP is −48.1 meV per GPa.", "The least direct gap changes by −23 meV when squeezed and by +15 meV when stretched. Those make no single slope. The squeezed side alone gives a dE/d ln V of 1.16 eV and the stretched side 0.75, and neither counts as a result.", "The integral of the spin density's size, which is 0.83 μB per atom, changes by −0.06% when squeezed and by +0.06% when stretched, so d ln m/d ln V is 0.03.", "A slope of under 1 eV in the volume is within the method's error, so even its sign is unsure.", "The remaining notes are on the crystal's structure and ground state.", "Its volume ends 5% smaller than in the measured structure from which it began, which is beyond the usual error."]}, "run_times": {"this_property": ["r²SCAN+U+rVV10 relaxation in a fixed cell, 8 runs (24 atoms, 72 k-points, spin-polarised): from 41 s (1 step) to 2.2 min (5 steps) on 16 vCPUs (AMD EPYC), summing to 9.9 min.", "r²SCAN+U+rVV10 single point with band energies, 3 runs (24 atoms, 72 k-points, spin-polarised): from 1.8 min (bands at 86 k-points) to 2.0 min (bands at 87 k-points) on 16 vCPUs (AMD EPYC), summing to 5.5 min.", "Together these used 4.1 vCPU-hours."]}}